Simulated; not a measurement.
{"material": "amorphous SiO₂/largely crystalline HfO₂ with an oxide layer of 50% Nb and 50% Tm, at 10.9×10¹⁴ cations/cm²", "family": "thinner and thicker dipole layers between amorphous silica and largely crystalline hafnia", "design": {"dopant": "Nb", "codopant": "Tm", "share": 50, "cations": 12}, "added_cations_1e14_per_cm2": {"Nb": 5.44, "Tm": 5.44}, "method": "Learned potentials made this structure. NEP89 quenched the two films, and PET-MAD relaxed them, and then, with every mass set to 25 u, melted the middle of the stack at 5000 K, held it at 3200 K for 4.5 ps, cooled it to 1400 K in 9 ps and then to 100 K, and relaxed it. r²SCAN in our DFT code at 500 eV (PAW, Γ point, dipole correction) then relaxed it for up to 12 steps, towards 0.12 eV/Å. Atoms tagged 0 stayed where the potentials put them, and those tagged 2 moved as one body. The undoped stacks' and crystalline oxides' values were calculated beforehand in our DFT code, with the same PAW files. A threshold shift is the vacuum step of a blank, which is the same stack with a layer of HfO₂, less this stack's. The learned potential is poor for open 4f shells, so it melted Lu in place of Tm, and only the DFT relaxation tells the two apart. There Tm is trivalent, with its 4f electrons held in the core, so their levels are left out of the gap. The blank's layer has as many cations as this one. What HSE06 adds to the blank is taken from a blank with eight. No cell was tested for whether bonds still join the silica to the hafnia.", "check_against_measurements": "At this dose the method failed its check. With La, Al and Y, mean shifts from the blank were 0.37 V off, where predicting no shift gives 0.29, though the three came out in the measured order. From the stack with no layer, which wasn't the check's zero, they were 0.20 V off. The measured values were interpolated or scaled from other doses, and the other elements and quantities are unchecked at this one. No measured shift was compared for Nb. No measured shift was compared for Tm.", "limits": "There is no silicon channel, gate metal or fixed charge, and the layer was put at the interface by hand. The potentials have no explicit long-range electrostatics. PET-MAD's energies favour large dipoles more than r²SCAN's do, so it probably exaggerates differences between layers. The slab's free faces can set its gap. The melt's height is fixed by an assumed volume for each oxide, which the added thickness mostly repeats.", "note": "This is one small glass. Its step scatters from glass to glass by 0.6 to 1.2 V, depending on the layer, so only the mean of many is a prediction. A state's shares are as our DFT code divides it among the atoms, and another division would give other shares.", "caution": "Some of these results are doubtful; see the notes after them.", "zero_of_the_shifts": "The blank only adds HfO₂ to HfO₂, which should shift nothing, yet its vacuum step lies 0.41 ± 0.05 V from that of the stack with no layer, for an unknown cause. So the zero of these shifts is unsure by about that much, and those from the blank were mostly more negative than the measured ones. This layer's mean shift is negative from the blank and positive from the stack with no layer, so the calculation doesn't show which way it moves a threshold.", "threshold_shift_of_all_cells_V": {"mean": -0.107, "standard_error": 0.078, "cells": 128, "mean_from_the_stack_with_no_layer": 0.303}, "r2SCAN": {"vacuum_step_hafnia_less_silica_eV": -1.551, "slab_gap_eV": 3.291, "highest_filled_state_shares": {"Si": 0.02, "O": 0.95, "Hf": 0.02, "Tm": 0.01, "Nb": 0.0}, "lowest_empty_state_shares": {"Si": 0.01, "O": 0.35, "Hf": 0.0, "Tm": 0.03, "Nb": 0.62}, "threshold_shift_V": -0.384, "largest_force_left_eV_per_angstrom": 0.107, "dopants": {"Nb": {"effective_coordination_number": 4.52, "oxygen_bond_angstrom": 1.904, "share_of_its_oxygens_on_Si": 0.27, "share_of_its_oxygens_on_Hf": 0.31}, "Tm": {"effective_coordination_number": 5.71, "oxygen_bond_angstrom": 2.234, "share_of_its_oxygens_on_Si": 0.32, "share_of_its_oxygens_on_Hf": 0.36}}, "Si_O_Si_bridges": 41, "oxygens_on_one_Si": 14, "O_O_bonds": 0}, "structure_from_the_learned_potentials": {"cell_angstrom": [10.5, 10.5, 31.0], "elements": "Si O Si Si Si O O Si O O Si O O O O O Si O Si O O O O Si O Si Si O O O O Si O O O Si Si Si O O O Si Si Si Si O Si O O O O O O Si O O Si O O O O O O O O O Si O O Si O O Hf Hf O O O O Hf O Hf O O O O O O O Hf O O O O Hf Hf O O O Hf Hf O O Hf Hf O O O Hf O O O O O O O Hf Hf O Hf O O O O O O O O Hf O Hf O Hf Hf O O Hf O Hf O Hf O Hf Hf O O O O O Tm Nb O Tm Tm O Nb Nb O O O O O Tm O O Nb O O O O O Nb Tm Tm O O Nb O O O O", "tags": "000101000001100001110101011000110100001110110110101011000011010011101011212221211122111211212222122122212211221122212211112211121211211221221111111111111111111111111111111111111111", "positions_angstrom": [[4.517, 4.554, 6.275], [3.075, 4.313, 6.968], [4.161, 9.939, 6.292], [8.169, 0.315, 12.744], [8.043, 7.101, 6.358], [4.231, 0.413, 10.328], [4.951, 3.144, 5.619], [3.866, 0.668, 8.773], [1.1, 3.578, 8.635], [8.564, 9.489, 8.724], [5.426, 1.963, 6.636], [10.413, 10.374, 10.473], [9.174, 8.066, 10.799], [9.339, 2.092, 8.363], [1.422, 2.11, 6.528], [8.844, 5.83, 5.761], [1.598, 0.598, 7.108], [4.964, 10.171, 14.745], [9.072, 9.364, 15.002], [9.455, 1.324, 12.839], [9.036, 8.365, 6.42], [2.723, 8.701, 10.192], [6.899, 2.22, 7.201], [6.347, 4.718, 12.688], [2.257, 0.732, 8.587], [5.049, 6.877, 11.118], [9.027, 9.616, 10.28], [7.51, 6.721, 7.855], [4.508, 1.939, 7.989], [8.569, 0.456, 6.466], [7.221, 2.362, 18.043], [9.314, 4.236, 11.973], [5.689, 4.797, 7.382], [3.041, 4.206, 13.921], [2.621, 10.382, 6.073], [6.006, 6.187, 8.154], [9.541, 4.578, 6.477], [8.461, 1.982, 6.982], [9.72, 5.784, 11.911], [5.695, 6.31, 9.736], [7.875, 10.386, 11.206], [9.264, 9.726, 7.256], [2.151, 7.318, 10.814], [6.94, 9.024, 16.941], [1.624, 3.633, 7.082], [10.274, 8.343, 15.374], [10.349, 7.059, 11.198], [5.227, 0.574, 5.821], [4.99, 8.507, 11.363], [0.638, 4.596, 6.218], [6.356, 4.433, 14.248], [5.017, 7.252, 7.433], [0.914, 6.644, 9.964], [3.759, 9.562, 11.13], [9.304, 4.631, 8.11], [4.519, 5.859, 5.284], [5.155, 7.275, 5.807], [0.322, 10.137, 7.301], [8.795, 9.464, 13.418], [1.123, 7.665, 12.082], [6.736, 7.377, 5.423], [7.712, 4.176, 11.995], [4.384, 8.617, 5.386], [4.37, 9.854, 7.932], [5.971, 0.338, 19.722], [9.826, 3.483, 10.606], [5.58, 1.112, 14.524], [8.979, 3.137, 5.96], [7.688, 8.774, 15.542], [10.008, 3.449, 8.995], [9.439, 0.372, 15.574], [6.238, 10.483, 16.932], [3.712, 2.864, 24.196], [1.958, 6.478, 21.574], [8.955, 1.453, 23.71], [3.714, 1.492, 25.67], [1.964, 3.982, 23.894], [0.253, 0.039, 21.86], [0.213, 2.868, 24.191], [7.183, 2.61, 22.044], [5.627, 1.267, 21.57], [2.004, 5.028, 20.047], [5.46, 1.454, 23.71], [3.71, 6.752, 25.641], [3.704, 2.566, 22.031], [3.814, 0.046, 21.42], [7.154, 7.769, 22.052], [1.967, 9.239, 23.882], [5.403, 6.604, 21.512], [7.317, 5.409, 21.014], [7.212, 4.312, 25.714], [0.223, 7.818, 22.067], [3.709, 4.31, 25.716], [0.215, 8.122, 24.162], [5.46, 5.46, 25.28], [8.961, 3.979, 23.899], [8.837, 5.404, 15.987], [3.718, 9.548, 25.7], [8.965, 0.198, 25.288], [0.181, 9.149, 20.322], [5.46, 3.98, 23.904], [0.214, 4.312, 25.709], [7.215, 8.119, 24.166], [3.651, 3.886, 20.435], [0.211, 6.752, 25.634], [5.458, 6.707, 23.688], [3.72, 7.816, 21.95], [7.13, 3.877, 19.653], [5.469, 9.237, 23.885], [1.964, 6.712, 23.684], [2.005, 2.481, 20.039], [4.933, 5.407, 19.734], [7.209, 1.494, 25.671], [0.216, 9.55, 25.7], [0.214, 1.493, 25.661], [8.937, 1.344, 21.593], [3.716, 8.12, 24.164], [7.209, 6.752, 25.642], [5.411, 1.342, 18.083], [1.901, 7.951, 20.216], [10.085, 4.448, 18.449], [0.502, 8.899, 18.131], [8.956, 6.708, 23.684], [7.219, 9.549, 25.705], [10.478, 5.321, 21.473], [3.74, 5.286, 21.903], [8.913, 2.899, 20.139], [1.964, 5.46, 25.273], [9.985, 3.662, 13.357], [7.21, 2.866, 24.197], [0.276, 2.592, 21.995], [8.888, 6.599, 21.618], [8.962, 5.46, 25.275], [9.16, 0.149, 19.904], [5.438, 8.025, 20.013], [5.467, 0.198, 25.289], [1.968, 1.456, 23.708], [0.314, 3.783, 20.25], [8.964, 9.237, 23.883], [1.968, 0.198, 25.286], [2.86, 10.086, 12.385], [2.0, 1.106, 21.62], [3.61, 9.042, 19.948], [5.435, 2.784, 20.026], [3.78, 10.463, 18.408], [1.234, 1.207, 14.03], [6.956, 1.033, 13.615], [8.061, 9.32, 18.065], [1.049, 0.854, 11.844], [10.21, 2.184, 14.586], [3.505, 7.474, 18.27], [2.924, 10.32, 14.621], [7.11, 3.973, 16.171], [3.632, 2.698, 18.118], [10.304, 4.622, 16.632], [4.929, 6.371, 17.979], [6.817, 4.992, 18.045], [5.945, 6.258, 12.309], [4.29, 1.771, 13.639], [2.246, 2.575, 11.506], [5.504, 2.216, 15.8], [3.358, 3.354, 15.911], [5.177, 3.886, 11.829], [2.637, 1.218, 16.337], [2.238, 1.245, 18.214], [2.478, 8.695, 15.85], [6.048, 7.706, 17.201], [4.348, 5.122, 16.752], [1.788, 10.474, 19.815], [7.302, 0.092, 21.853], [3.607, 3.183, 12.566], [7.334, 9.201, 20.184], [8.898, 0.914, 17.805], [1.012, 3.386, 15.647], [9.081, 7.86, 20.123], [1.074, 7.949, 16.69], [0.43, 1.583, 18.007], [9.075, 2.847, 16.049], [3.455, 6.396, 11.159], [1.119, 6.039, 16.691]]}, "structure_after_r2SCAN": {"cell_angstrom": [10.5, 10.5, 31.0], "elements": "Si O Si Si Si O O Si O O Si O O O O O Si O Si O O O O Si O Si Si O O O O Si O O O Si Si Si O O O Si Si Si Si O Si O O O O O O Si O O Si O O O O O O O O O Si O O Si O O Hf Hf O O O O Hf O Hf O O O O O O O Hf O O O O Hf Hf O O O Hf Hf O O Hf Hf O O O Hf O O O O O O O Hf Hf O Hf O O O O O O O O Hf O Hf O Hf Hf O O Hf O Hf O Hf O Hf Hf O O O O O Tm Nb O Tm Tm O Nb Nb O O O O O Tm O O Nb O O O O O Nb Tm Tm O O Nb O O O O", "tags": "000101000001100001110101011000110100001110110110101011000011010011101011212221211122111211212222122122212211221122212211112211121211211221221111111111111111111111111111111111111111", "positions_angstrom": [[4.517, 4.554, 6.275], [3.075, 4.313, 6.968], [4.161, 9.939, 6.292], [8.21, 0.159, 12.619], [8.043, 7.101, 6.358], [4.282, 0.352, 10.299], [4.951, 3.144, 5.619], [3.866, 0.668, 8.773], [1.1, 3.578, 8.635], [8.564, 9.489, 8.724], [5.426, 1.963, 6.636], [10.474, 10.157, 10.434], [9.202, 7.884, 10.711], [9.339, 2.092, 8.363], [1.422, 2.11, 6.528], [8.844, 5.83, 5.761], [1.598, 0.598, 7.108], [4.996, 9.87, 14.354], [9.17, 9.055, 14.774], [9.482, 1.176, 12.725], [9.036, 8.365, 6.42], [2.831, 8.571, 10.067], [6.899, 2.22, 7.201], [6.39, 4.572, 12.655], [2.257, 0.732, 8.587], [5.098, 6.781, 11.136], [9.064, 9.456, 10.247], [7.51, 6.721, 7.855], [4.508, 1.939, 7.989], [8.569, 0.456, 6.466], [7.331, 1.805, 17.852], [9.412, 4.149, 12.01], [5.689, 4.797, 7.382], [3.101, 4.053, 13.882], [2.621, 10.382, 6.073], [6.006, 6.187, 8.154], [9.541, 4.578, 6.477], [8.461, 1.982, 6.982], [9.89, 5.685, 11.98], [5.72, 6.238, 9.738], [7.89, 10.252, 11.095], [9.264, 9.726, 7.256], [2.214, 7.237, 10.754], [7.093, 8.492, 16.69], [1.624, 3.633, 7.082], [10.452, 8.09, 15.016], [10.42, 6.949, 11.168], [5.227, 0.574, 5.821], [5.071, 8.418, 11.321], [0.638, 4.596, 6.218], [6.353, 4.148, 14.181], [5.017, 7.252, 7.433], [0.982, 6.52, 9.938], [3.839, 9.448, 11.026], [9.304, 4.631, 8.11], [4.519, 5.859, 5.284], [5.155, 7.275, 5.807], [0.322, 10.137, 7.301], [8.85, 9.286, 13.217], [1.183, 7.643, 12.003], [6.736, 7.377, 5.423], [7.809, 4.158, 12.0], [4.384, 8.617, 5.386], [4.37, 9.854, 7.932], [6.155, -0.296, 19.474], [9.867, 3.436, 10.604], [5.605, 0.822, 14.338], [8.979, 3.137, 5.96], [7.847, 8.315, 15.282], [10.008, 3.449, 8.995], [9.478, 0.031, 15.442], [6.175, 9.82, 16.674], [3.913, 2.182, 23.962], [2.152, 5.825, 21.335], [9.156, 0.771, 23.476], [3.915, 0.809, 25.436], [2.166, 3.299, 23.66], [0.451, -0.643, 21.667], [0.414, 2.185, 23.957], [7.402, 1.961, 21.77], [5.809, 0.592, 21.331], [2.19, 4.371, 19.838], [5.662, 0.771, 23.476], [3.911, 6.069, 25.407], [3.897, 1.891, 21.822], [4.014, -0.614, 21.181], [7.358, 7.125, 21.814], [2.168, 8.556, 23.648], [5.604, 5.94, 21.3], [7.494, 4.733, 20.887], [7.414, 3.63, 25.48], [0.421, 7.145, 21.824], [3.91, 3.627, 25.482], [0.417, 7.439, 23.928], [5.662, 4.777, 25.046], [9.162, 3.296, 23.665], [8.884, 5.026, 15.926], [3.919, 8.865, 25.466], [9.166, -0.485, 25.054], [0.376, 8.495, 20.096], [5.661, 3.297, 23.67], [0.416, 3.63, 25.475], [7.416, 7.436, 23.932], [3.847, 3.241, 20.246], [0.413, 6.069, 25.4], [5.659, 6.024, 23.454], [3.913, 7.159, 21.697], [7.352, 3.182, 19.548], [5.671, 8.554, 23.651], [2.166, 6.029, 23.45], [2.217, 1.834, 19.854], [5.079, 4.792, 19.57], [7.411, 0.811, 25.437], [0.418, 8.867, 25.466], [0.416, 0.81, 25.427], [9.146, 0.652, 21.377], [3.918, 7.437, 23.93], [7.411, 6.07, 25.408], [5.551, 0.754, 17.854], [2.096, 7.294, 19.957], [10.222, 3.962, 18.32], [0.64, 8.37, 17.884], [9.158, 6.026, 23.451], [7.42, 8.866, 25.471], [10.647, 4.646, 21.244], [3.919, 4.625, 21.725], [9.142, 2.15, 19.84], [2.165, 4.777, 25.039], [10.076, 3.467, 13.339], [7.411, 2.183, 23.963], [0.461, 1.926, 21.763], [9.079, 5.948, 21.379], [9.163, 4.777, 25.041], [9.37, -0.524, 19.706], [5.656, 7.349, 19.768], [5.669, -0.485, 25.055], [2.169, 0.773, 23.474], [0.511, 3.127, 20.026], [9.166, 8.554, 23.649], [2.169, -0.485, 25.052], [2.897, 9.94, 12.245], [2.2, 0.431, 21.406], [3.8, 8.378, 19.685], [5.61, 2.146, 19.847], [3.917, 9.904, 18.224], [1.25, 0.826, 13.922], [6.989, 0.859, 13.462], [8.201, 8.881, 17.797], [1.114, 0.724, 11.729], [10.278, 1.88, 14.489], [3.789, 6.894, 18.048], [2.938, 9.907, 14.457], [7.128, 3.595, 16.097], [3.795, 2.162, 17.958], [10.365, 4.224, 16.509], [5.238, 5.805, 17.857], [7.09, 4.477, 18.062], [5.959, 6.124, 12.332], [4.289, 1.678, 13.665], [2.317, 2.472, 11.448], [5.639, 1.75, 15.726], [3.528, 2.885, 15.731], [5.267, 3.737, 11.745], [2.804, 0.762, 16.163], [2.419, 0.694, 18.05], [2.658, 8.218, 15.69], [6.362, 7.08, 16.996], [4.793, 4.489, 16.615], [1.952, 9.839, 19.607], [7.489, -0.57, 21.621], [3.675, 3.081, 12.5], [7.531, 8.557, 19.926], [9.071, 0.453, 17.708], [1.107, 2.968, 15.542], [9.275, 7.203, 19.867], [1.15, 7.518, 16.371], [0.62, 1.073, 17.864], [9.151, 2.488, 15.944], [3.5, 6.325, 11.182], [1.186, 5.629, 16.461]]}, "notes_on_the_results": {"known_limit": "Where our DFT code holds a lanthanide's 4f shell in the core, it uses pslibrary's PAW files with an added f projector. That projector was set by agreement with VASP, so a repeat in VASP isn't wholly independent. "}, "run_times": ["melt and quench of 2 cells with the learned potential PET-MAD, 64 runs (180 atoms): 2,581 to 5,042 s each on 4 vCPUs (AMD EPYC, Intel Xeon).", "r²SCAN relaxation in our DFT code, 128 runs (180 atoms): 157 to 736 s each on 16 vCPUs (AMD EPYC, Intel Xeon).", "HSE06 single point in our DFT code, 4 runs (180 atoms): 952 to 1,019 s each on 16 vCPUs (AMD EPYC)."]}